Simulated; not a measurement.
{"formula": "RhPTe", "space_group": "P2_1/c", "property": "refractive index and optical absorption", "method": {"name": "r²SCAN by independent particles, moved to HSE06's gap, without excitons, local fields, phonons or spin–orbit coupling", "program": "dft", "known_error": "In our tests on 54 crystals with direct gaps over 1.2 eV, it missed the refractive index measured below the gap by 3% on average, while Abbe numbers were about a quarter too high, and absorption near the edge was often only half the measured."}, "notes": ["If p, d or f levels of Te form a band edge, spin–orbit coupling mixes them, which can brighten a weak or forbidden transition, though not one that parity forbids, and can shrink the spread between polarisations.", "The onsets share the error of HSE06's gap. In our tests on 13 compounds of Ru, Rh or Os without moments, to which it gave under 2.3 eV, HSE06's gap was always wider than the measured one, by 0.35 eV on average.", "Coordinates of k are in the reciprocal axes of the conventional cell."], "caution": "Some of these results are doubtful; see the notes after them.", "values": {"refractive_index_at_long_wavelengths": 4.41, "electronic_permittivity": 19.5, "refractive_index_at_589_nm": 5.02, "refractive_index_at_589_nm_by_polarisation": {"at 36° from a": 4.56, "along b": 5.13, "at 50° from c": 5.37}, "birefringence_at_long_wavelengths": 0.323, "birefringence_at_589_nm": 0.813, "abbe_number": null, "onset_of_direct_absorption_at_1_per_μm_eV": 1.07, "onset_above_band_gap_eV": 0.55, "onset_of_direct_absorption_at_10_per_μm_eV": 1.52, "direct_absorption_at_589_nm_per_μm": 37, "efficiency_of_an_ideal_solar_cell_0.5_μm_thick_by_direct_absorption_percent": 10.4}, "structure": {"cell": {"a": 6.308, "b": 6.069, "c": 6.237, "beta": 104.4}, "sites": [["Rh", "4e", 0.2228, 0.0226, 0.2405], ["P", "4e", 0.131, 0.1261, 0.8627], ["Te", "4e", 0.3418, 0.6222, 0.1581]], "relaxed_in": "r²SCAN", "starting_structure": "a calculated one from the Alexandria database"}, "ground_state": {"method": "r²SCAN", "program": "dft", "energy_above_hull_meV_per_atom": 16, "magnetic_order": "none"}, "notes_on_the_results": {"notes": ["Every transition is moved up by 0.33 eV, which makes the least direct gap 1.02 eV, as in HSE06. The band gap in HSE06 is 0.52 eV, and without phonons nothing is absorbed between the two.", "The transition across r²SCAN's least direct gap, at a point near k = (0.47, 0.47, −0.52), is weak: its Kane energy 2|p|²/m is 0.14 eV, as a mean over polarisations. Several states lie at each end, and the Kane energy is summed over those at one end. The first transition at that point whose mean Kane energy is 1 eV or more lies 0.80 eV higher.", "Some polarisation reaches 1 per μm at 1.03 eV, and at 1.21 eV all of them do, a spread of 0.17 eV. The first polarisation lies along b and the last at 38° from c, 90° apart.", "Up to 8 eV, the mean ε₂, smoothed by 0.1 eV, has a peak of 23 at 3.5 eV.", "Light of 589 nm lies above the direct gap, so the index there is the real part of a complex one, which we haven't tested and which can change fast with the wavelength. The mean index doesn't rise from 656 nm to 486, where it is 5.18 and 4.70, so it has no Abbe number.", "Sunlight (AM1.5G) offers 66.1 mA/cm² above the band gap of 0.52 eV, of which a film 500 nm thick on a mirror, with no reflection at its front, absorbs 44.8 by direct transitions. With only the radiative loss of a perfect absorber with that gap, a film's efficiency would be 10.4%. With so indirect a gap a real film also absorbs with a phonon's help, as silicon does, and could be far more efficient.", "Spin–orbit coupling, which is left out, narrows the least direct gap by 0.15 eV, and may move the onsets by as much.", "The remaining notes are on the crystal's structure and ground state.", "The crystal lies 16 meV per atom above another structure of this formula, one from Alexandria in space group Pbca.", "In r²SCAN, a gap as narrow as this crystal's is often half the real one, or less."]}, "run_times": {"this_property": ["HSE06 single point with band energies (12 atoms, 72 k-points, bands at 8 k-points): 21 s on 16 vCPUs (AMD EPYC).", "HSE06 single point (12 atoms, 72 k-points): 17 s on 16 vCPUs (AMD EPYC).", "r²SCAN single point with independent-particle optics (12 atoms, 144 k-points, 72-point k-mesh for the optics, 142 bands, k·p interpolation between the k-points): 2.5 min on 4 vCPUs (Intel Xeon).", "r²SCAN single point with independent-particle optics (12 atoms, 144 k-points, 1 k-point for the optics, 38 empty bands): 63 s on 4 vCPUs (Intel Xeon).", "Together these used 25 vCPU-minutes."]}}